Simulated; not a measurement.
{"formula": "Ba3Sb2F", "space_group": "Cmcm", "property": "optical response and colour of a metal", "method": {"name": "r²SCAN+rVV10", "program": "dft", "known_error": "In our tests on 21 metals, its reflectance near 633 nm missed the measured one by 4 percentage points in the median, but by 19 to 28 in copper, TiN and AuAl₂, and in an earlier test by 38 in VN."}, "notes": ["The spectrum is that of independent particles, without local fields or spin–orbit coupling. The free electrons' damping isn't calculated, but taken as 0.1 eV. The transitions between bands are smeared by 0.1 eV, and their lifetimes, which would smooth peaks and dips, are left out.", "A reflectance is a flat surface's at normal incidence, and the colour is that of its mirror reflection in daylight. They and ε are means over polarisations. The film is free-standing and has that mean ε, and the sunlight is AM1.5G. The sphere is far smaller than the wavelength, and a value for a range is a mean over photon energy. The dip is the lowest clear local minimum from 390 to 750 nm, and its place is only rough.", "The lowest plasmon is taken as the first energy at which ε₁ rises through zero with an ε₂ under 2, or under 5 if that zero is sharp. The strongest peak of energy loss can lie far higher. Over 8 eV ε₁ often grazes zero, so the plasmon can be many eV wide, and another zero could have counted. Its energy hasn't been tested against measurement."], "values": {"unscreened_plasma_energy_of_free_electrons_eV": 2.33, "least_unscreened_plasma_energy_over_polarisations_eV": 0.07, "polarisation_of_plasmon_and_onset": "along c", "lowest_plasmon_eV": 8.18, "interband_onset_eV": null, "reflectance_percent": {"450 nm": 29, "550 nm": 30, "633 nm": 24, "650 nm": 23}, "permittivity_at_633_nm": {"ε1": 8.1, "ε2": 2.9}, "dip_in_reflectance": {"wavelength_nm": 730, "reflectance_percent": 21}, "interband_ε2": {"0.5 eV": 4.5, "0.75 eV": 4.3, "1 eV": 5.1, "1.25 eV": 2.8, "1.5 eV": 2.4, "2 eV": 3.0, "3 eV": 7.2, "5 eV": 6.3}, "colour_CIELAB": {"L*": 61, "a*": -6, "b*": 0, "C*": 6}, "sunlight_absorbed_by_an_opaque_piece_percent": 70, "daylight_through_a_10_nm_film_percent": 54, "width_of_hyperbolic_range_eV": 0.44, "absorption_of_a_small_sphere_in_water_um2_per_um3": {"400 to 700 nm": 10, "700 to 1350 nm": 8.3}, "mean_interband_ε2_from_800_to_2500_nm": 3.8}, "structure": {"cell": {"a": 4.586, "b": 24.308, "c": 7.396}, "sites": [["Ba", "4c", 0, 0.2143, 0.25], ["Ba", "8f", 0, 0.4137, 0.0159], ["Sb", "4c", 0, 0.0082, 0.25], ["Sb", "4c", 0, 0.8237, 0.25], ["F", "4c", 0, 0.6555, 0.25]], "relaxed_in": "r²SCAN+rVV10", "starting_structure": "a calculated one from the Alexandria database"}, "ground_state": {"method": "r²SCAN+rVV10", "program": "dft", "energy_above_hull_meV_per_atom": 65, "magnetic_order": "none"}, "notes_on_the_results": {"notes": ["The free electrons' plasma energy is 2.33 eV (2.4 along a, 0.1 along b and 3.2 along c). The plasmon is given for light polarised along c, where the crystal conducts best. That polarisation's ε₁ first rises through zero at 1.44 eV, but with an ε₂ of 4.0 that is too damped to count as a plasmon. With such a loss a zero counts only if its width is under a fifth of its energy, and this one's width is 0.71 eV. The lowest zero that is sharp, or has little loss, is the plasmon at 8.18 eV.", "Up to 8 eV, the mean ε₂ of the transitions between bands has a local peak of 9.7 at 3.8 eV. For light polarised along c, the ε₂ of the transitions between bands is already over 1 at 0.3 eV, the lowest energy that is looked at, so no onset is given. A clear window, in which it stays under 1 just above the plasmon, is looked for only where the plasmon lies under 5 eV.", "At 633 nm, by axis, ε is 7.6 + 2.1i along a, 11 + 3.8i along b and 5.2 + 2.7i along c. Depending on the polarisation, it reflects 23% along a, 31% along b and 19% along c, a contrast of 12 points.", "Between 0.5 and 5 eV, a small sphere of it in water absorbs with its most prominent peak at 1.31 eV, where its cross-section for each volume is 10 μm² per μm³ and ε is −1.6 + 5.0i for the polarisation that absorbs most. By 5 eV that cross-section has risen further, to 71. The sphere's plasmon needs ε₁ near −3.5 and a small ε₂.", "From 0.3 eV, the lowest energy that is looked at, to 0.74 eV the crystal is hyperbolic: ε₁ is negative for one polarisation and positive for another, and in both larger in size than ε₂. The loss matters least at 0.48 eV, where ε is −18 + 7.6i along a, 11 + 2.4i along b and −38 + 18i along c. Its upper end is set by the negative ε₁, and just beyond it ε is −8.8 + 9.3i along c."]}, "run_times": {"this_property": ["r²SCAN+rVV10 single point with independent-particle optics (12 atoms, 144 k-points, 72-point k-mesh for the optics, 208 bands, k·p interpolation between the k-points): 44 s on 16 vCPUs (AMD EPYC)."]}}